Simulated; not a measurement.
{"formula": "Ca3Cu3(PO4)4", "space_group": "P2_1/c", "property": "a calculation that gave no result", "of": {"calculation": "magnetocrystalline anisotropy", "settings": {"functional": "r2SCAN", "self-consistent": false}}, "method": {"name": "magnetocrystalline anisotropy, for the crystal as relaxed in r²SCAN+U (U = 3 eV on Cu)", "program": "dft"}, "notes": ["The remaining notes are on the crystal's structure and ground state.", "In our tests on ten oxides and oxychlorides of divalent Cu, the gap in r²SCAN with a U missed measured ones by 0.4 eV on average, and was from 1.0 too narrow to 0.4 too wide.", "r²SCAN+U can choose the wrong magnetic order, or give one to a crystal that really has none."], "caution": "The crystal's structure or ground state is in some doubt; see the notes after the results.", "structure": {"cell": {"a": 8.92, "b": 4.903, "c": 16.572, "beta": 118.36}, "sites": [["Ca", "2a", 0, 0, 0], ["Ca", "4e", 0.3043, 0.0383, 0.2653], ["Cu", "2d", 0.5, 0, 0.5], ["Cu", "4e", 0.2026, 0.5252, 0.3803], ["P", "4e", 0.034, 0.5155, 0.1597], ["P", "4e", 0.4377, 0.5087, 0.5941], ["O", "4e", 0.0317, 0.6731, 0.6431], ["O", "4e", 0.0909, 0.1442, 0.601], ["O", "4e", 0.1426, 0.5724, 0.8532], ["O", "4e", 0.1738, 0.0385, 0.7605], ["O", "4e", 0.2637, 0.5531, 0.509], ["O", "4e", 0.4286, 0.1912, 0.9178], ["O", "4e", 0.4362, 0.5967, 0.681], ["O", "4e", 0.5009, 0.7101, 0.8994]], "relaxed_in": "r²SCAN+U (U = 3 eV on Cu)", "starting_structure": "a measured one from the Crystallography Open Database"}, "ground_state": {"method": "r²SCAN+U", "program": "dft", "energy_above_hull_meV_per_atom": 0, "magnetic_order": "ferrimagnetic", "kind_of_order_is_decided_in_this_method": false}, "notes_on_the_results": {"notes": ["The anisotropy is not settled, since second variation couldn't be solved, and self-consistent runs alone aren't made for an order of so low a symmetry. The finest k-mesh has 18 points, with a smearing of 0.05 eV.", "The remaining notes are on the crystal's structure and ground state.", "The magnetic order is undecided, since the lowest states are too close to rank with confidence."]}, "run_times": {"this_calculation": ["r²SCAN single point with force-theorem magnetic anisotropy, stopped by an error (52 atoms, 18 k-points, spin-polarised): 2.0 min on 16 vCPUs (AMD EPYC).", "r²SCAN single point (52 atoms, 18 k-points, spin-polarised): 69 s on 16 vCPUs (AMD EPYC).", "pymatgen, Ewald sums of magnetic dipoles: 1 s on 4 vCPUs (AMD EPYC).", "Together these used 51 vCPU-minutes."]}}